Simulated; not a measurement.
{"formula": "BPO4", "space_group": "I-4", "property": "relaxed structure and ground state", "method": {"name": "vdW-DF2", "program": "VASP 6.6.1", "in_general": "The crystal is relaxed with density functional theory in VASP, a plane-wave PAW code, using vdW-DF2, a nonlocal van der Waals functional, with spin. DFT starts from a learned potential's guess (PET-MAD or PET-OMat) where that lies near the starting structure, and from the starting structure too where the guess goes far. A few collinear magnetic orders are tried wherever a moment survives, and the relaxation keeps the starting symmetry unless such an order lowers it. All this is at 0 K, for perfectly ordered crystals, without zero-point energy, spin–orbit coupling or a Hubbard U. VASP gives the energies, forces and stresses, and our own optimiser moves the atoms and the cell, with the stress corrected for the finite cutoff."}, "values": {"volume_Å3_per_atom": 10.94, "density_g_per_cm3": 2.68, "formation_energy_eV_per_atom": -2.335, "band_gap_eV": 6.96, "least_direct_gap_eV": 7.2, "magnetic_order": "none"}, "structure": {"cell": {"a": 4.412, "c": 6.745}, "sites": [["B", "2a", 0, 0, 0], ["P", "2c", 0, 0.5, 0.25], ["O", "8g", 0.1401, 0.2412, 0.123]], "relaxed_in": "vdW-DF2", "starting_structure": "a measured one from the Crystallography Open Database", "before_relaxation": {"space_group": "I-4", "cell": {"a": 4.332, "c": 6.64}, "sites": [["B", "2a", 0, 0, 0], ["P", "2c", 0, 0.5, 0.25], ["O", "8g", 0.138, 0.24, 0.119]]}}, "measured": ["Measured at an unlisted temperature: a = 4.332 Å and c = 6.640 Å (Zeitschrift für Physikalische Chemie, Abteilung B: Chemie der Elementarprozesse, Aufbau der Materie 24, 215, 1934; COD 1010299). Cells that old were often given in kX units, and so may be 0.2% too short. The relaxed volume is 5.4% larger. In the measured cell, the relaxed fractional coordinates put every atom within 0.03 Å of its measured place."], "notes_on_the_results": {"notes": ["Relaxed BPO₄: space group I-4, 6 atoms in the primitive cell, 10.94 Å³ per atom, 2.68 g/cm³", "Neighbours: B has 4 O at 1.48 Å. P has 4 O at 1.56 Å. O has 1 B at 1.48 Å and 1 P at 1.56 Å (B–O–P 132°).", "Formation energy: −2.335 eV per atom, from α-rhombohedral B (space group R-3m), black P (space group Cmce; measured enthalpies start from red P or else from white P, which lies higher) and O₂ molecules.", "Magnetism: no moments survive from a start with parallel spins.", "Band gap (vdW-DF2): 6.96 eV, indirect, from the zone-boundary point k = (0, 0, 1) to Γ. The least direct gap is 7.20 eV, at Γ. Here k is in the reciprocal axes of the conventional cell."]}, "run_times": {"this_calculation": ["VASP, vdW-DF2 single point, 2 runs (6 atoms): 21 s (4×4×4 k-mesh, spin-polarised, light settings) and 27 s (300 k-points) on 16 vCPUs.", "The learned potential PET-OMat, finite-difference Hessian to precondition DFT's relaxation (6 atoms): 12 s on 4 vCPUs (AMD EPYC).", "VASP, vdW-DF2 relaxation (6 atoms, 4×4×4 k-mesh, 4 steps): 45 s on 16 vCPUs (AMD EPYC).", "VASP, vdW-DF2 single point with band energies (6 atoms, 5×5×5 k-mesh, bands at 132 k-points): 34 s on 16 vCPUs (AMD EPYC).", "Together these used 35 vCPU-minutes."]}}